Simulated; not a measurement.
{"formula": "KPb2Cl5", "space_group": "P2_1/c", "property": "the elastic constants, and the bulk, shear and Young's moduli", "method": {"name": "small strains, starting from the crystal as relaxed in AM05", "program": "VASP 6.6.1", "run_in": "AM05", "as_run": ["VASP strained the relaxed crystal, in AM05."], "by_quantity": ["bulk modulus: AM05, Hill's mean"], "in_general": "The cell is strained slightly along each independent direction, its atoms are relaxed, and the elastic constants are read from the stresses, in the ground state's own method and magnetic order. The moduli are Hill's means for a dense polycrystal at 0 K. They say how a perfect crystal gives at first, and nothing of when it yields or breaks. Our DFT code, VASP or ABINIT gives the forces and stresses, and our own scripts fit the constants to them. Outside our DFT code they also relax the atoms, and they correct VASP's stress for its cutoff."}, "notes": ["VASP strained the relaxed crystal, in AM05."], "structure": {"cell": {"a": 8.854, "b": 8.067, "c": 12.609, "beta": 90.19}, "sites": [["K", "4e", 0.0116, 0.0438, 0.3269], ["Pb", "4e", 0.2453, 0.5671, 0.4952], ["Pb", "4e", 0.5139, -0.008, 0.3242], ["Cl", "4e", 0.0396, 0.1739, 0.0816], ["Cl", "4e", 0.2684, 0.6906, 0.717], ["Cl", "4e", 0.2643, 0.1485, 0.8118], ["Cl", "4e", 0.2814, 0.5457, 0.9967], ["Cl", "4e", 0.4579, 0.1607, 0.1033]], "relaxed_in": "AM05", "starting_structure": "a measured one from the Crystallography Open Database"}, "values": {"bulk_modulus_in_GPa": 17, "shear_modulus_in_GPa": 10, "Young's_modulus_in_GPa": 25}, "notes_on_the_results": {"notes": ["Elastic constants in GPa (atoms relaxed under strains of about 1%, x along a and y in the plane of a and b): C₁₁ = 35.9, C₁₂ = 10.8, C₁₃ = 15.4, C₂₂ = 20.2, C₂₃ = 11.1, C₃₃ = 35.2, C₄₄ = 10.8, C₅₅ = 9.9, C₆₆ = 11.4, C₁₅ = 2.3, C₂₅ = 1.4, C₃₅ = 1.0, C₄₆ = 0.2.", "A polycrystal, by Hill's mean: bulk modulus 17.4 GPa, shear modulus 9.8 GPa, Young's modulus 24.7 GPa, Poisson's ratio 0.26."]}, "run_times": {"this_calculation": ["The learned potential PET-OMat, finite-difference Hessian to precondition DFT's relaxation, 9 runs (32 atoms): 14 to 19 s each on 4 vCPUs (AMD EPYC), summing to 2.5 min.", "VASP, AM05 relaxation in a fixed cell for the elastic constants, 9 runs (32 atoms, 24 k-points): from 7.1 min (3 steps) to 37 min (5 steps) on 32 vCPUs, summing to 2.3 h.", "Together these used 72 vCPU-hours."]}}